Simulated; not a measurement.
{"formula": "Li8Ti4O11", "space_group": "P1", "property": "effective masses", "method": {"name": "r²SCAN+U without spin–orbit coupling or phonons, as the bare bands' conductivity masses, averaged over each edge's carriers at 300 K", "program": "The DFT code and BoltzTraP2 26.3.1"}, "notes": ["A carrier's mass is the harmonic mean over directions.", "The distance to the next band is the least at one k-point, among the states within 0.1 eV of the edge.", "The calculated cell is nearly 2 copies of a smaller one. That folds the bands, so the next band can be the same one, brought from another wavevector.", "The remaining notes are on the crystal's structure and ground state.", "In our tests on oxides, the gap in r²SCAN with a U missed measured ones by 0.5 eV on average, and was about as often too wide as too narrow."], "caution": "Some of these results are doubtful; see the notes after them.", "structure": {"cell": {"a": 5.033, "b": 5.1, "c": 8.791, "alpha": 73.61, "beta": 83.7, "gamma": 80.71}, "sites": [["Li", "1a", 0, 0, 0], ["Li", "1a", -0.0026, 0.708, 0.3176], ["Li", "1a", 0.2532, 0.4555, 0.0789], ["Li", "1a", 0.4833, 0.8753, 0.1468], ["Li", "1a", 0.4949, 0.535, 0.4857], ["Li", "1a", 0.5362, 0.1949, 0.8145], ["Li", "1a", 0.748, 0.9582, 0.564], ["Li", "1a", 0.9791, 0.3992, 0.6269], ["Ti", "1a", 0.2413, 0.8067, 0.7349], ["Ti", "1a", 0.2478, 0.1165, 0.4016], ["Ti", "1a", 0.7447, 0.6226, 0.8979], ["Ti", "1a", 0.7496, 0.2902, 0.2302], ["O", "1a", 0.1112, 0.0856, 0.2018], ["O", "1a", 0.1346, 0.7698, 0.5241], ["O", "1a", 0.3441, 0.162, 0.5959], ["O", "1a", 0.3739, 0.8397, 0.9234], ["O", "1a", 0.3916, 0.4676, 0.2761], ["O", "1a", 0.5942, 0.5799, 0.7079], ["O", "1a", 0.608, 0.9469, 0.3466], ["O", "1a", 0.6561, 0.2632, 0.0225], ["O", "1a", 0.8634, 0.6404, 0.0981], ["O", "1a", 0.8798, 0.9748, 0.7813], ["O", "1a", 0.8845, 0.3301, 0.4222]], "relaxed_in": "r²SCAN+U (U = 1.4 eV on Ti)", "starting_structure": "a calculated one from the Open Quantum Materials Database"}, "values": {"electron_mass_mₑ": 5.0, "electron_masses_by_direction_mₑ": {"at 7° from c": 3.9, "at 14° from the normal to the bc plane": 4.8, "at 18° from b": 7.5}, "electron_density_of_states_mass_mₑ": 5.5, "effective_density_of_conduction_states_at_300_K_per_cm3": 3.2e+20, "distance_to_the_next_conduction_band_eV": 0.05, "hole_mass_mₑ": 4.1, "hole_masses_by_direction_mₑ": {"at 18° from [1−10]": 2.5, "at 28° from [11−1]": 4.1, "at 19° from c": 10}, "hole_density_of_states_mass_mₑ": 3.8, "effective_density_of_valence_states_at_300_K_per_cm3": 1.9e+20, "distance_to_the_next_valence_band_eV": "over 3"}, "ground_state": {"method": "r²SCAN+U", "program": "dft", "energy_above_hull_meV_per_atom": 40, "magnetic_order": "none"}, "notes_on_the_results": {"notes": ["Holes: 2.53 mₑ at 18° from [1−10], 4.07 at 28° from [11−1] and 10.1 at 19° from c, with a harmonic mean of 4.06. Their density-of-states mass, with all bands and valleys, is 3.84 mₑ. At the edge's own wavevector, the next band lies 3.27 eV lower. Among the states within 0.1 eV of the edge, that vertical distance falls to about 3.05 eV."], "on_the_method": {"known_error": "We have no test on bands as narrow as its electrons' and holes', whose masses depend strongly on the functional and the U, and whose real carriers often hop as small polarons."}}, "run_times": {"this_property": ["r²SCAN+U single point with band energies, 4 runs (23 atoms, 192 k-points): from 43 s (bands at 132 k-points) to 83 s (bands at 301 k-points) on 16 vCPUs (Intel Xeon), summing to 4.2 min.", "BoltzTraP2, band interpolation and Boltzmann transport (23 atoms, 6 bands, 393 irreducible k-points): 5 s on 4 vCPUs (Intel Xeon).", "Together these used 67 vCPU-minutes."]}}